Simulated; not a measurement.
{"step": "SiH3SiH2SiH2* → SiH2SiH2* + SiH3*", "face": "ScSi(010)", "about": "Part of a network of reactions for the thermal atomic layer deposition of ScSi on itself. The slab was cut from the crystal at rev-vdW-DF2's lattice (a = 3.975, b = 9.870, c = 3.658 Å), and is 7.6 Å thick, with its lowest 50% of atoms held and Sc and Si outermost. In rev-vdW-DF2 it had the lowest surface energy of 26 endings of 9 low-index faces that aren't polar, each in its smallest cell, at chemical potentials midway between those of the film's equilibria with its two neighbouring solids. In rev-vdW-DF2's tests of this slab with Cl, CO and an adatom, a finer k-mesh than the energies' moved an energy of adsorption by up to 0.01 eV (0.6%), a wider cell (where the site was the same) by 0.007 eV (0.3%), and more held layers by 0.02 eV (1.1%), where the percentages are of those energies' mean size. Its low work function can bring the program's warning of density in the vacuum, but 7.5 Å more vacuum moved the energies of HN(CH₃)₂, CH₃ and Br by at most 0.001 eV (0.1% of their binding).", "method": "Plane-wave PAW DFT in our DFT code. rev-vdW-DF2 made the structures and vibrations, from starts that learned potentials proposed, and r²SCAN+rVV10, optB88-vdW and RPBE are single points on those structures. optB88-vdW is close kin to rev-vdW-DF2, so their agreement shows little, and RPBE has no dispersion, so it binds large fragments too weakly. A star marks what is adsorbed. Each fragment is alone in its cell on a clean face, where a film that grows is crowded and rough. Energies are electronic, with no zero-point energy unless they say so. The slab is Sc32Si32, with its lowest 32 atoms held, in a cell of 1.16 nm² by 25 Å, with a dipole correction. Its k-mesh is 2×2 shifted for structures and 3×3 for energies, which are extrapolated from a Gaussian smearing of 0.2 eV. Each energy had a search for lower electronic states. rev-vdW-DF2's also tested for a magnet, and the other methods have spin only where it found one. Wavenumbers are with the slab held still, so by the reduced mass the stretch of a bond to one of its atoms is too low, by up to about half where that atom is much the lighter. Reactants and products are each at their lowest found, and apart, from runs that aren't among those timed here. Atoms count as bonded within 1.22 times the sum of their covalent radii plus 0.1 Å, and hollows of different stacking aren't told apart.", "search": "The learned potential PET-MAD began 18 scans and 40 guesses with the bonds half made, and refined the lowest, which it also tried at 24 other places. Another learned potential climbed from 32 copies of the lowest tops. DFT tried 4 of the lowest paths, and a lower one may exist. Moves between sites and conformers are taken to be faster than the step. One calculator jumped between all these structures, which is the likely cause of any warning on its trajectory's energy.", "known_errors": ["Against 15 barriers of small molecules on Ru, Rh, Ir and NiAl, derived from measurements (three are those of functionals that match molecular beams, one of them RPBE), the mean absolute error was 0.41 eV (46% of the mean size) in rev-vdW-DF2, 0.50 (55%) in r²SCAN+rVV10, 0.35 (39%) in optB88-vdW and 0.16 (18%) in RPBE. On average rev-vdW-DF2 put the 7 from the gas 0.56 eV (77%) too low, the 5 splittings on the surface 0.29 eV (31%) too low and the 3 recombinations 0.28 eV (22%) too high. In rev-vdW-DF2, 29 differences between them of over 0.2 eV (0.87 on average) were 58% off, and 86% had the right sign. So rev-vdW-DF2 missed our pass mark (0.2 eV and 25%, with differences under 50% off and 85% right in sign). RPBE met it. Trends between faces are barely tested. No measured case had a halogen, a precursor or a large ligand, or was on Mo or a silicide.", "A random 162 steps were searched again on PET-MAD alone, about three times as hard and from another seed. In rev-vdW-DF2 its top was over 0.1 eV lower (about 14% of a typical barrier) in 24, and that much higher in 11. Only 10 of the lower ones were converged saddles that lead to the products, and those were at most 0.5 eV lower.", "As a test of the program alone, VASP made r²SCAN+rVV10 single points on the same structures for 1099 steps of smaller fragments without spin. Its barriers differed from our DFT code's by a mean 0.004 eV (0.6% of their mean size), and by at most 0.03."], "outcome": "The top is a saddle that was converged on DFT's forces, with a negative curvature along its mode. DFT relaxations from its two sides gave the structures before and after it. Those could stop at 0.05 eV/Å, so either may be a shelf and no true minimum.", "top_above_the_reactants_eV": {"rev-vdW-DF2": 0.42, "r²SCAN+rVV10": 0.42, "optB88-vdW": 0.43, "RPBE": 0.39, "range": "0.04 eV, 10% of their mean size (0.01 eV without RPBE)"}, "reaction_energy_eV": {"rev-vdW-DF2": -0.51, "r²SCAN+rVV10": -0.58, "optB88-vdW": -0.62, "RPBE": -0.8, "range": "0.29 eV, 46% of their mean size (0.11 eV without RPBE)", "signs": "agree"}, "rates": {"about": "By transition-state theory, at kT/h over the highest in free energy of the top and the two sides, with no tunnelling, diffusion or count of equivalent paths. Where two fragments meet, a constant is per site, and is to be multiplied by both coverages. The adsorbate's atoms vibrate harmonically on a rigid slab, with imaginary modes and those under 50 cm⁻¹ raised to that, which understates the entropy of what is loosely bound.", "°C": [200, 300, 400], "forward": {"rev-vdW-DF2_zero_point_change_to_the_top_eV": -0.02, "rev-vdW-DF2_prefactor_over_the_top_at_300_°C_per_s": "3.1e+12", "log10_rate_constant_per_s": {"rev-vdW-DF2": [8.2, 9.0, 9.5], "r²SCAN+rVV10": [8.2, 8.9, 9.5], "optB88-vdW": [8.1, 8.8, 9.4], "RPBE": [8.5, 9.2, 9.7], "range": [0.4, 0.4, 0.3], "range_without_RPBE": [0.1, 0.2, 0.1]}}, "backward": {"rev-vdW-DF2_zero_point_change_to_the_top_eV": -0.03, "rev-vdW-DF2_prefactor_over_the_top_at_300_°C_per_s": "8.3e+11", "log10_rate_constant_per_s": {"rev-vdW-DF2": [2.4, 4.1, 5.2], "r²SCAN+rVV10": [1.6, 3.4, 4.7], "optB88-vdW": [1.0, 2.9, 4.3], "RPBE": [-0.3, 1.8, 3.3], "range": [2.7, 2.3, 1.9], "range_without_RPBE": [1.4, 1.2, 0.9]}}}, "in_rev-vdW-DF2": {"apart": {"SiH3SiH2SiH2*": "Si to 2 Sc and 1 Si; H to 1 Sc (×4); Si to 2 Sc (×2)", "SiH2SiH2*": "Si to 2 Sc (×2); H to 1 Sc (×2)", "SiH3*": "Si to 2 Sc; H to 1 Sc"}, "along_the_path": {"before": {"eV_against_the_top_on_the_structures_mesh": -0.07, "parting_Si4–Si7_Å": 2.4, "bonded": "Si to 2 Sc; H to 1 Sc (×3); Si to 2 Sc and 1 Si"}, "top": {"eV_against_the_top_on_the_structures_mesh": 0.0, "parting_Si4–Si7_Å": 2.52, "bonded": "Si to 2 Sc; H to 1 Sc (×4); Si to 1 Sc; Si to 2 Sc and 1 Si"}, "after": {"eV_against_the_top_on_the_structures_mesh": -0.63, "parting_Si4–Si7_Å": 3.58, "bonded": "Si to 2 Sc (×2); H to 1 Sc (×2); Si to 4 Sc and 1 Si; H to 2 Sc (×2)"}}, "at_the_top": {"bonds_to_the_slab_Å": {"Si1–Sc(s)": [2.74, 2.94], "H3–Sc(s)": [2.12], "Si4–Sc(s)": [3.28], "H6–Sc(s)": [2.18], "Si7–Sc(s)": [2.6, 2.9], "Si7–Si(s)": [2.61], "H8–Sc(s)": [1.98], "H10–Sc(s)": [1.97]}, "own_bonds_Å": {"Si1–H2": 1.51, "Si1–H3": 1.57, "Si1–Si4": 2.36, "Si4–H5": 1.51, "Si4–H6": 1.55, "Si4–Si7": 2.52, "Si7–H8": 1.67, "Si7–H9": 1.5, "Si7–H10": 1.7}, "bader_charge_e": -1.5, "bader_charges_e": {"Si1": 0.95, "Si4": 0.95, "Si7": 1.23}, "work_function_eV": {"clean": 2.93, "with_it": 3.8}, "d_band_centre_of_the_bonded_atoms_when_clean_eV": 1.38, "largest_move_of_a_slab_atom_Å": 0.21, "wavenumbers_cm-1": "162i 72 97 152 205 216 243 288 348 389 416 425 474 507 550 591 608 668 713 949 1044 1098 1146 1288 1386 1714 1826 2051 2059 2087", "structure_Å": "Si1 0.00 0.00 2.30; H2 0.63 -0.38 3.61; H3 -1.00 -1.21 2.15; Si4 -1.37 1.89 2.65; H5 -1.76 2.29 4.05; H6 -2.80 1.72 2.08; Si7 0.59 3.25 1.85; H8 1.58 1.91 1.99; H9 1.26 3.88 3.03; H10 -0.24 4.71 1.58; Sc(s) 1.65 1.15 0.16; Sc(s) -0.69 -1.43 0.06; Sc(s) -1.18 3.89 0.06; Sc(s) -3.59 1.25 0.10; Si(s) 1.59 3.90 -0.48"}}, "run_times": ["a search for a fragment's poses with the learned potential PET-MAD (74 atoms): 299 s on 16 vCPUs (AMD EPYC).", "a search for a step's saddles with the learned potential PET-MAD (74 atoms): 1,723 s on 16 vCPUs (Intel Xeon).", "rev-vdW-DF2 search for a saddle and its ends in our DFT code, with the learned potential PET-MAD choosing the steps, 2 runs (74 atoms): 606 to 2,502 s each on 16 vCPUs (Intel Xeon).", "rev-vdW-DF2 relaxation of a slab in our DFT code (64 atoms): 66 s on 16 vCPUs (Intel Xeon).", "rev-vdW-DF2 single point on a slab in our DFT code, with a search for lower electronic states, 3 runs (64 to 74 atoms): 26 to 370 s each on 16 vCPUs (AMD EPYC, Intel Xeon).", "r²SCAN+rVV10 single point on a slab in our DFT code, with a search for lower electronic states, 2 runs (64 to 74 atoms): 99 to 222 s each on 16 vCPUs (AMD EPYC, Intel Xeon).", "optB88-vdW single point on a slab in our DFT code, with a search for lower electronic states, 2 runs (64 to 74 atoms): 34 to 54 s each on 16 vCPUs (AMD EPYC).", "RPBE single point on a slab in our DFT code, with a search for lower electronic states, 2 runs (64 to 74 atoms): 41 to 48 s each on 16 vCPUs (Intel Xeon).", "searches for saddles and their ends with a learned potential, and not DFT (74 atoms): 27 s on one shared H100.", "rev-vdW-DF2 force constants of an adsorbate by finite differences in our DFT code, 2 runs (74 atoms): 364 to 547 s each on 16 vCPUs (AMD EPYC, Intel Xeon)."]}